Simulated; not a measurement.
{"formula": "Tl2TcClF5", "space_group": "I4mm", "property": "altermagnetism and spin splitting", "method": {"name": "r²SCAN", "program": "dft", "known_error": "Its classing of a given order agreed with a second analysis for all 137 antiferromagnets in our tests, so it is as sure as the calculated order and structure."}, "notes": ["In the calculated order, spins are opposed in all of the Tc–Tc pairs at 6.19 Å and in none at 6.47 Å. The real crystal's pattern can be another.", "The values leave out spin–orbit coupling.", "The remaining notes are on the crystal's structure and ground state.", "With spin–orbit coupling a gap in r²SCAN is usually too narrow, so it needn't be nearer the real one than the gap without.", "r²SCAN can choose the wrong magnetic order, or give one to a crystal that really has none."], "caution": "The crystal's structure or ground state is in some doubt; see the notes after the results.", "structure": {"cell": {"a": 6.467, "c": 8.357}, "sites": [["Tl", "4b", 0, 0.5, 0], ["Tc", "2a", 0, 0, 0.2481], ["Cl", "2a", 0, 0, 0.9665], ["F", "2a", 0, 0, 0.4794], ["F", "8c", 0.2124, 0.2124, 0.2501]], "relaxed_in": "r²SCAN", "starting_structure": "a calculated one from the Alexandria database"}, "values": {"is_altermagnet": false, "largest_spin_moment_within_a_sphere_μB": 1.68}, "ground_state": {"method": "r²SCAN", "program": "dft", "energy_above_hull_meV_per_atom": 34, "magnetic_order": "antiferromagnetic"}, "notes_on_the_results": {"notes": ["It isn't an altermagnet, since a translation takes one spin's atoms to the other's, which makes the two spins' bands the same at every k-point. None of the orders that were searched is one.", "The remaining notes are on the crystal's structure and ground state.", "Without a U, the gap in r²SCAN of a compound with moments on an open d shell can be several times too narrow."]}}